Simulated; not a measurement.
{"formula": "CoIrSi", "space_group": "P4/nmm", "property": "Mössbauer parameters", "of": {"nucleus": "193Ir"}, "method": {"name": "r²SCAN", "program": "dft", "known_error": "These runs use the DFT code's usual PAW data, as the ground state did."}, "notes": ["The hyperfine field rests on the calculated magnetic order, leaves out its orbital and dipolar parts, which can be as large, and isn't given as a value. It has hardly been tested at this nucleus, and may be several times off.", "Spin–orbit coupling is left out, which can move the gradients at and beside Ir. In our tests it moved some heavy elements' by next to nothing, and Bi's in Bi₂Se₃ by over half.", "The gradients are those of the magnetic state, whose order, uneven filling of the orbitals or slight distortion can give a site a gradient or an asymmetry that the structure's symmetry forbids.", "The remaining notes are on the crystal's structure and ground state.", "r²SCAN puts the magnetic metals Cr, Fe and Co too low in energy beside many of their compounds, so one that has been made can seem unstable, most of all where that element is among its competing phases.", "r²SCAN can give a metal moments that are too large, or that the real one lacks, and can choose the wrong order."], "caution": "The crystal's structure or ground state is in some doubt; see the notes after the results.", "structure": {"origin_choice": 2, "cell": {"a": 3.569, "c": 5.835}, "sites": [["Co", "2a", 0.75, 0.25, 0], ["Ir", "2c", 0.25, 0.25, 0.3458], ["Si", "2c", 0.25, 0.25, 0.7463]], "relaxed_in": "r²SCAN", "starting_structure": "a calculated one from the Alexandria database"}, "values": {"sites": {"Ir": {"isomer_shift_mm_per_s": -0.85, "quadrupole_splitting_mm_per_s": -2.55, "Vzz_1e21_V_per_m2": -16.5, "asymmetry": 0, "Vzz_axis": "along c (towards a neighbouring Si)", "contact_hyperfine_field_T": null}}}, "ground_state": {"method": "r²SCAN", "program": "dft", "energy_above_hull_meV_per_atom": 115, "magnetic_order": "ferromagnetic"}, "notes_on_the_results": {"notes": ["The parameters are for atoms at rest. Velocities are for the γ ray of 73 keV. The splitting has the sign of eQVzz, for the ground level's tabulated quadrupole moment Q of +751 mb (Stone, IAEA, INDC(NDS)-0833, 2021).", "At Ir the calculation gives a contact hyperfine field of −33.0 T, counted as positive along the crystal's net spin moment.", "By Löwdin's projections in the DFT code, Ir's d orbitals hold 8.11 electrons, and dxy + dx²−y² − (dxz + dyz)/2 − dz² is +0.07, with z along the axis of Vzz. These counts move charge from anions to cations, so they compare only between sites with like neighbours, and to about 0.03 electron. A positive imbalance makes Vzz more positive, but uneven p orbitals, which aren't counted, often outweigh it.", "The isomer shift is against Ir metal, from the density at the nucleus by a straight line that is fitted to the measured shifts of 7 sites. So few sites make the known error itself unsure, and five of them are complex ions, which we calculated in salts of our own choice.", "The remaining notes are on the crystal's structure and ground state.", "Another structure of this formula, one built by analogy with a form of MnIrSi, in space group Pnma, lies 83 meV per atom below the crystal."]}, "run_times": {"this_property": ["r²SCAN single point with electric field gradients (6 atoms, 5,120 k-points, spin-polarised): 86 s on 4 vCPUs (Intel Xeon).", "r²SCAN single point with electric field gradients on a coarser k-mesh as a check (6 atoms, 2,592 k-points, spin-polarised): 84 s on 4 vCPUs (Intel Xeon).", "r²SCAN single point (6 atoms, 1,536 k-points, spin-polarised): 93 s on 4 vCPUs (Intel Xeon).", "Together these used 18 vCPU-minutes."]}}